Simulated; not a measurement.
{"molecule": "MoCp", "what": "The cross section and rate for the ionisation of (cyclopentadienyl)molybdenum by electrons, with its polarisability, in the gas", "formula": "C5H5Mo", "ligands": {"Cp": "cyclopentadienyl"}, "about": "Each species is calculated as one molecule in vacuum, in its lowest form found. Molecules are chosen to fill series, and some have never been made.", "series": ["The ions of MCp, in the gas", "The ions of MoX, in the gas", "The ions of MoCpHₙ, in the gas", "The ions of MoCpMeₙ, in the gas", "The ions of MoCpFₙ, in the gas", "The ions of MoCpClₙ, in the gas", "The ions of MoCpBrₙ, in the gas", "The ions of MoCp(NH2)ₙ, in the gas", "The ions of MoCp(OH)ₙ, in the gas", "The ions of MoCp(OMe)ₙ, in the gas", "The ions of MoCp(CO)ₙ, in the gas"], "method": {"structure": "The lowest form found of the neutral, a sextet, from starts that the learned potential OrbMol-v2 proposed. It was relaxed in ωB97X-D3(BJ), in PySCF.", "cross_section": "The binary-encounter-Bethe (BEB) model of Kim and Rudd (Phys. Rev. A 50, 3954), a formula with no fitted constant, on the binding and kinetic energies of Hartree–Fock orbitals from PySCF 2.15.1. Those are in def2-TZVP. The level with the largest share (80%) of the orbital that ωB97X-D3(BJ)'s ion lacks is moved to ωB97M-V's vertical ionisation energy, as is any that lies above that, and the others keep Hartree–Fock's energies, which are often too deep. The rates depend strongly on those levels, so they're rougher than the peak. It's the total over all the ions that a collision gives, but leaves out excitation followed by autoionisation. Orbitals of like energies are listed together. Atoms beyond Ne have that basis uncontracted, and SBKJC core potentials, after Huo and Kim (Chem. Phys. Lett. 319, 576). Ionisation from those cores is left out.", "on_G₀W₀'s_levels": "The same sum, on ωB97X-D3(BJ)'s orbitals in that basis, with their binding energies from PySCF's G₀W₀ (density-fitted, by analytic continuation), and with no level moved. Each estimates a band of the photoelectron spectrum, without spin–orbit coupling, though beyond about 20 eV a real band often breaks up into satellites. Levels that DFT puts deeper than 40 eV only keep DFT's energies, and are marked so. A level's make-up is Löwdin's, in the free atoms' orbitals. Each spin has levels of its own, which only roughly stand for the ion's multiplets.", "dipole_and_polarisability": "ωB97M-V without its VV10 term, in PySCF, with all electrons in x2c-TZVPPall and diffuse functions. The polarisability is the electronic part alone, from the dipole in small static fields."}, "checks_against_measurements": ["On 1 measured peak cross section of a transition metal's compound, BEB on Hartree–Fock's levels is off by 0.30 Å² (2.0%), but that is too few to judge. BEB on G₀W₀'s levels is off by 9.7%.", "The rates, and the cross sections away from the peak, aren't checked.", "On 23 measured first photoelectron bands of transition metals' compounds (mostly closed shells), G₀W₀ is off by a mean of 0.25 eV (2.6%) and at most 0.7 eV, which passes the limit of 5% that was set beforehand. Their deeper levels aren't checked.", "On 16 measured polarisabilities (of hydrides, halides, three metallocenes and OsO4), ωB97M-V is off by a mean of 0.31 Å³ (3.6%), which passes the limit of 6% that was set beforehand, as do its trends. It had no case like this one, so this counts as unchecked."], "vertical_ionisation_energy_eV": {"ωB97M-V": 6.14, "PBE0-D3(BJ)": 6.13, "r²SCAN-D4": 6.2, "B2GP-PLYP-D3(BJ)": 6.09, "CCSD(T)": 6.18}, "Hartree–Fock_orbitals_[binding_eV,kinetic_eV,electrons]": [[6.3, 17.6, 1], [7.3, 36.9, 1, "moved to the ionisation energy"], [9.1, 29.5, 1], [9.4, 29.8, 1], [9.6, 35.0, 1], [10.3, 49.4, 1], [10.6, 51.9, 1], [10.9, 51.1, 1], [11.5, 43.2, 1], [14.6, 36.6, 4], [14.8, 26.5, 2], [15.3, 34.2, 4], [19.5, 26.2, 2], [20.4, 35.7, 4], [26.4, 41.3, 4], [32.1, 38.6, 2], [45.4, 51.1, 2], [46.3, 50.2, 1], [53.0, 49.5, 3], [77.9, 33.1, 1], [83.5, 32.3, 1], [305.8, 435.9, 10]], "BEB_cross_section_Å²": {"8 eV": 0.839, "10 eV": 1.85, "12 eV": 3.21, "15 eV": 5.12, "20 eV": 8.45, "30 eV": 13.0, "50 eV": 16.3, "70 eV": 16.8, "100 eV": 16.1, "200 eV": 12.6, "500 eV": 7.34, "1000 eV": 4.44}, "its_peak": {"eV": 68, "Å²": 16.8}, "BEB_rate_coefficient_for_Maxwellian_electrons_m³_per_s": {"kT = 2 eV": {"value": 2.2e-15, "with_the_methods'_highest_and_lowest_ionisation_energies": [2.2e-15, 2.3e-15]}, "kT = 3 eV": {"value": 9.7e-15, "with_the_methods'_highest_and_lowest_ionisation_energies": [9.6e-15, 9.8e-15]}, "kT = 5 eV": {"value": 3.9e-14, "with_the_methods'_highest_and_lowest_ionisation_energies": [3.9e-14, 4e-14]}, "kT = 10 eV": {"value": 1.5e-13, "with_the_methods'_highest_and_lowest_ionisation_energies": [1.5e-13, 1.5e-13]}}, "on_G₀W₀'s_levels": {"G₀W₀_levels_[binding_eV,kinetic_eV,electrons,make-up]": [[6.2, 35.1, 1, "40% Mo 4d, 33% C 2p"], [6.2, 42.3, 1, "51% Mo 4d, 43% C 2p"], [7.8, 46.2, 1, "85% Mo 4d"], [8.0, 49.9, 2, "96% Mo 4d"], [8.7, 31.5, 2, "86% C 2p"], [9.6, 37.2, 2, "57% C 2p, 40% Mo 4d"], [12.9, 37.3, 4, "78% C 2p"], [13.2, 27.6, 1, "86% C 2p"], [13.2, 30.9, 2, "80% C 2p"], [13.5, 34.7, 3, "70% C 2p, 25% H 1s"], [17.3, 26.4, 2, "56% C 2p, 30% H 1s"], [17.8, 36.5, 4, "48% C 2p, 25% C 2s"], [22.2, 42.0, 4, "55% C 2s, 29% C 2p"], [26.6, 39.2, 2, "63% C 2s, 24% C 2p"], [41.8, 50.3, 3, "99% Mo 4p", "DFT's"], [45.3, 49.7, 3, "99% Mo 4p", "DFT's"], [69.3, 33.1, 1, "98% Mo 4s", "DFT's"], [72.1, 32.9, 1, "98% Mo 4s", "DFT's"], [279.5, 435.4, 10, "99% C 1s", "DFT's"]], "BEB_cross_section_Å²": {"8 eV": 0.666, "10 eV": 2.16, "12 eV": 3.84, "15 eV": 6.49, "20 eV": 10.6, "30 eV": 15.9, "50 eV": 19.6, "70 eV": 20.1, "100 eV": 19.1, "200 eV": 14.8, "500 eV": 8.55, "1000 eV": 5.15}, "its_peak": {"eV": 66, "Å²": 20.1}, "BEB_rate_coefficient_for_Maxwellian_electrons_m³_per_s": {"kT = 2 eV": 2.4e-15, "kT = 3 eV": 1.1e-14, "kT = 5 eV": 4.8e-14, "kT = 10 eV": 1.8e-13}, "agreement": "Its first level, at 6.21 eV, is 1% above ωB97M-V's vertical ionisation energy without its spin–orbit shift. Its peak is 19% above that on Hartree–Fock's levels, and its rate at kT = 3 eV is 17% above theirs."}, "in_ωB97M-V": {"dipole_moment_D": 1.68, "mean_polarisability_Å³": "It has no value, since the dipole didn't change linearly with the field."}, "atoms_in_ωB97X-D3(BJ)_Å": "Mo 0.000 0.000 0.000; C 0.047 2.309 0.335; C 1.420 2.037 0.089; C 1.550 1.641 -1.260; C 0.272 1.687 -1.867; C -0.664 2.097 -0.887; H -0.375 2.680 1.257; H 2.221 2.124 0.809; H 2.471 1.354 -1.749; H 0.047 1.452 -2.897; H -1.720 2.265 -1.042", "run_times": ["ωB97X-D3(BJ) relaxations of a neutral species, with its vibrations, and its single points in four functionals and with spin–orbit coupling, and its ions at that structure, its Hartree–Fock orbitals and its dipole in small fields, in PySCF (11 atoms): 1,781 s on 8 vCPUs (AMD EPYC).", "ωB97X-D3(BJ) single points of a neutral and its cation, with the neutral's Hartree–Fock orbitals and G0W0 levels, in PySCF (11 atoms): 163 s on 4 vCPUs (Intel Xeon)."]}